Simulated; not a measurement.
{"formula": "Li2SO4", "space_group": "P2_1/c", "property": "Seebeck coefficient against doping and temperature", "of": {"carriers": "electrons"}, "method": {"name": "Boltzmann equation at a constant relaxation time, on r²SCAN's bands with spin–orbit coupling", "program": "The DFT code and BoltzTraP2 26.3.1", "known_error": "In our only tests with gaps over 1 eV in r²SCAN, on three oxides and TiCoSb, whose gaps reach 2.2 eV, it fell short of all 14 measured coefficients, typically by a third."}, "notes": ["BoltzTraP2 interpolated the bands from 114 k-points that symmetry leaves distinct, and misses further points near the edges by about 2 meV.", "Each mass is that of one parabolic band with as many electrons and the same conductivity or Seebeck coefficient.", "The values without an axis are for grains of all orientations side by side. In so low a symmetry the axes are the conductivity's principal ones, which are found anew at each doping and temperature.", "While one sign of carrier conducts, the coefficient depends on how the relaxation time changes with energy, and not on its length. The second set of values has scattering in proportion to the density of states, which in doped crystals missed measurements by more, nearly always falling short, and sometimes had the wrong sign.", "The highest power factor is sought among the dopings of 10¹⁷ to 10²¹ per cm³ that give the coefficient the carriers' own sign, and leave the Fermi level within 0.5 eV of the gap.", "Doping only moves the Fermi level in the static crystal's bands, which is crude at 10²¹ per cm³. Phonon drag and polarons are left out, and whether the crystal can be so doped or so heated isn't calculated.", "The remaining notes are on the crystal's structure and ground state.", "The gap in r²SCAN is typically 20 to 30% too narrow, by our tests."], "caution": "Some of these results are doubtful; see the notes after them.", "values": {"net_doping_per_cm3": [1e+18, 1e+19, 1e+20, 1e+21], "seebeck_coefficient_microvolt_per_K": {"300 K": [-435, -242, -84, null], "600 K": [-525, -328, -148, null], "900 K": [-578, -381, -193, null]}, "seebeck_coefficient_with_scattering_by_density_of_states_microvolt_per_K": {"300 K": [-386, -197, -57, null], "600 K": [-476, -281, -109, null], "900 K": [-529, -332, -149, null]}, "seebeck_coefficient_by_axis_microvolt_per_K": {"best conducting": {"300 K": [-435, -242, -85, null], "600 K": [-525, -329, -148, null], "900 K": [-578, -381, -193, null]}, "second": {"300 K": [-434, -241, -85, null], "600 K": [-525, -328, -148, null], "900 K": [-579, -381, -193, null]}, "third": {"300 K": [-435, -242, -84, null], "600 K": [-524, -328, -147, null], "900 K": [-577, -380, -192, null]}}, "conductivity_over_relaxation_time_1e18_per_ohm_m_s": {"300 K": [0.044, 0.44, 4.3, null], "600 K": [0.043, 0.43, 4.2, null], "900 K": [0.042, 0.42, 4.1, null]}, "conductivity_over_relaxation_time_by_axis_1e18_per_ohm_m_s": {"best conducting": {"300 K": [0.045, 0.45, 4.4, null], "600 K": [0.044, 0.44, 4.3, null], "900 K": [0.043, 0.43, 4.2, null]}, "second": {"300 K": [0.044, 0.44, 4.3, null], "600 K": [0.043, 0.43, 4.2, null], "900 K": [0.042, 0.42, 4.1, null]}, "third": {"300 K": [0.043, 0.43, 4.1, null], "600 K": [0.042, 0.42, 4.1, null], "900 K": [0.04, 0.4, 4.0, null]}}, "fermi_level_above_the_conduction_band_bottom_eV": {"300 K": [-0.06, 0.0, 0.12, null], "600 K": [-0.19, -0.06, 0.1, null], "900 K": [-0.33, -0.15, 0.07, null]}, "conductivity_mass_in_electron_masses": {"300 K": [0.64, 0.64, 0.66, null], "600 K": [0.66, 0.66, 0.67, null], "900 K": [0.68, 0.68, 0.69, null]}, "seebeck_mass_in_electron_masses": {"300 K": [0.63, 0.63, 0.64, null], "600 K": [0.64, 0.64, 0.64, null], "900 K": [0.64, 0.64, 0.65, null]}, "highest_power_factor_over_relaxation_time_1e10_W_per_m_K2_s": {"300 K": 3.3, "600 K": 9.2, "900 K": 16}, "doping_at_that_power_factor_per_cm3": {"300 K": 4e+19, "600 K": 1e+20, "900 K": 2e+20}, "seebeck_coefficient_at_that_power_factor_microvolt_per_K": {"300 K": -131, "600 K": -130, "900 K": -138}, "gap_of_these_bands_eV": 6.93}, "structure": {"cell": {"a": 8.441, "b": 4.949, "c": 8.208, "beta": 107.82}, "sites": [["Li", "4e", 0.1199, 0.0708, 0.2998], ["Li", "4e", 0.3713, 0.0762, 0.0621], ["S", "4e", 0.248, 0.5649, 0.1866], ["O", "4e", 0.1003, 0.0521, 0.7224], ["O", "4e", 0.2247, 0.6409, 0.6577], ["O", "4e", 0.2718, 0.0646, 0.5335], ["O", "4e", 0.3948, 0.5089, 0.3361]], "relaxed_in": "r²SCAN", "starting_structure": "a measured one from the Crystallography Open Database"}, "ground_state": {"method": "r²SCAN", "program": "dft", "energy_above_hull_meV_per_atom": 0, "magnetic_order": "none"}, "notes_on_the_results": {"notes": ["The bands have a gap of 6.93 eV, against a gap of 6.93 eV without spin–orbit coupling.", "Within 0.3 eV of their bottom, the conduction bands have minima at Γ (one valley).", "A null Seebeck coefficient at one doping is where the Fermi level would lie over 0.5 eV beyond the gap, which wasn't calculated.", "The remaining notes are on the crystal's structure and ground state.", "Only estimates put some other structures of this formula higher, so one may still be lower. They rest partly on a stored DFT result in the DFT code's r²SCAN+rVV10, shifted by a fit to the scale of the DFT code's r²SCAN, and partly on a structure that a learned potential relaxed, and DFT didn't."]}, "run_times": {"this_property": ["r²SCAN+SOC single point with band energies, 3 runs (28 atoms, 32 k-points): from 35 s (bands at 29 k-points) to 77 s (bands at 82 k-points) on 16 vCPUs (Intel Xeon), summing to 2.6 min.", "BoltzTraP2, band interpolation and Boltzmann transport (28 atoms, 14 bands, 114 irreducible k-points): 3 s on 4 vCPUs (AMD EPYC).", "BoltzTraP2, band interpolation and search for valleys (28 atoms, 14 bands, 114 irreducible k-points): 2 s on 4 vCPUs (AMD EPYC).", "Together these used 42 vCPU-minutes."]}}